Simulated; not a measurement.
{"series": "Mo(N(CH3)2)4* → Mo(CH3NCH2)(N(CH3)2)3* + H* on tetragonal MoSi₂(112)", "what_changes": "the layer that covers the face", "about": "These values are gathered from the members' own records, and the series may have further members that aren't given here. A pair of members is compared in the methods that have both. The methods disagree on it if two put it in opposite orders, each by more than any stated margin, and it's otherwise too close to tell if one is within that margin. Signs are counted likewise. A percentage is null where the mean size is within the margin. Agreement between methods doesn't show that they're right.", "quantities": [{"quantity": "the top above the free molecule, in eV", "methods_and_checks": ["Plane-wave PAW DFT. rev-vdW-DF2 made the structures and vibrations, from starts that learned potentials proposed, and r²SCAN+rVV10, optB88-vdW and RPBE are single points on those structures. optB88-vdW is close kin to rev-vdW-DF2, so their agreement shows little. RPBE has no dispersion, so it binds large fragments too weakly, to the slab and to each other. A star marks what is adsorbed. Energies are electronic, with no zero-point energy unless they say so. PET-MAD ran with D3 dispersion. A covered cell keeps its whole layer, and no barrier to getting through that is counted. Against 15 barriers of small molecules on Ru, Rh, Ir and NiAl, derived from measurements (three are those of functionals that match molecular beams, one of them RPBE), the mean absolute error was 0.41 eV (46% of the mean size) in rev-vdW-DF2, 0.50 (55%) in r²SCAN+rVV10, 0.35 (39%) in optB88-vdW and 0.16 (18%) in RPBE. On average rev-vdW-DF2 put the 7 from the gas 0.56 eV (77%) too low, the 5 splittings on the surface 0.29 eV (31%) too low and the 3 recombinations 0.28 eV (22%) too high. In rev-vdW-DF2, 29 differences between them of over 0.2 eV (0.87 on average) were 58% off, and 86% had the right sign. So rev-vdW-DF2 missed our pass mark (0.2 eV and 25%, with differences under 50% off and 85% right in sign). RPBE met it. Trends between faces are barely tested. No measured case had a halogen, a precursor or a large ligand, or was on Mo or a silicide. That check is of clean faces. Among spectators only two values were checked, water's binding among O on Ru and CO's barrier to burning among O on Rh (with 0.44 of a layer, against the measured 0.5), and the mean absolute error was 0.18 eV (20% of the mean size) in rev-vdW-DF2, 0.33 (37%) in r²SCAN+rVV10, 0.18 (21%) in optB88-vdW and 0.27 (30%) in RPBE. These are too few for a pass."], "members": [{"member": "none", "rev-vdW-DF2": -1.94, "r²SCAN+rVV10": -2.22, "optB88-vdW": -1.99, "RPBE": 0.92}, {"member": "N(CH3)2*, 6 in the cell, or 3.6 a nm²", "note": "Its own record lists doubts.", "rev-vdW-DF2": 0.3, "r²SCAN+rVV10": 0.21, "optB88-vdW": 0.05, "RPBE": 2.3}, {"member": "CH3*, 8 in the cell, or 4.8 a nm²", "note": "Its own record lists doubts.", "rev-vdW-DF2": 1.22, "r²SCAN+rVV10": 1.15, "optB88-vdW": 1.03, "RPBE": 4.05}, {"member": "H*, 8 in the cell, or 4.8 a nm²", "note": "Its own record lists doubts.", "rev-vdW-DF2": -2.24, "r²SCAN+rVV10": -2.59, "optB88-vdW": -2.18, "RPBE": 1.03}, {"member": "I*, 8 in the cell, or 4.8 a nm²", "note": "Its own record lists doubts. ", "rev-vdW-DF2": -0.31, "r²SCAN+rVV10": -0.5, "optB88-vdW": -0.54, "RPBE": 1.78}, {"member": "Cl*, 10 in the cell, or 6.1 a nm²", "note": "Its own record lists doubts. ", "rev-vdW-DF2": -0.66, "r²SCAN+rVV10": -0.89, "optB88-vdW": -0.76, "RPBE": 4.0}, {"member": "Si*, 26 in the cell, or 15.7 a nm²", "note": "Its own record lists doubts. ", "rev-vdW-DF2": -1.58, "r²SCAN+rVV10": -1.84, "optB88-vdW": -1.82, "RPBE": 0.9}, {"member": "Mo*, 32 in the cell, or 19.4 a nm²", "note": "Its own record lists doubts.", "rev-vdW-DF2": -4.86, "r²SCAN+rVV10": -5.42, "optB88-vdW": -4.84, "RPBE": -1.54}], "agreement": {"margin": 0.05, "all methods but RPBE": {"on_each_member's_sign": {"agree": 7, "disagree": 0, "too_close_to_tell": 1}, "on_each_pair's_order": {"agree": 28, "disagree": 0}}, "all methods": {"on_each_member's_sign": {"agree": 2, "disagree": 5, "too_close_to_tell": 1}, "on_each_pair's_order": {"agree": 22, "disagree": 4, "too_close_to_tell": 2}}, "r²SCAN+rVV10 against rev-vdW-DF2": {"on_each_member's_sign": {"agree": 8, "disagree": 0}, "on_each_pair's_order": {"agree": 28, "disagree": 0}, "mean_difference": -0.254, "mean_absolute_difference_as_percent_of_the_mean_size": 15.5, "mean_absolute_difference_in_changes_between_members_as_percent_of_their_mean_size": 8.2}, "optB88-vdW against rev-vdW-DF2": {"on_each_member's_sign": {"agree": 7, "disagree": 0, "too_close_to_tell": 1}, "on_each_pair's_order": {"agree": 28, "disagree": 0}, "mean_difference": -0.122, "mean_absolute_difference_as_percent_of_the_mean_size": 8.7, "mean_absolute_difference_in_changes_between_members_as_percent_of_their_mean_size": 6.7}, "RPBE against rev-vdW-DF2": {"on_each_member's_sign": {"agree": 3, "disagree": 5}, "on_each_pair's_order": {"agree": 22, "disagree": 4, "too_close_to_tell": 2}, "mean_difference": 2.94, "mean_absolute_difference_as_percent_of_the_mean_size": 179.3, "mean_absolute_difference_in_changes_between_members_as_percent_of_their_mean_size": 44.5}}}]}